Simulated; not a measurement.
{"material": "amorphous Hf₅₇La₂₃Sr₁₁Si₉ oxide", "nominal_atomic_percent": {"Hf": 20.54, "La": 8.29, "O": 63.96, "Si": 3.24, "Sr": 3.96}, "how_its_cells_were_made": "The learned potential PET-MAD-S 1.6 cooled 6 melts of about 98 atoms (starting temperature 4300 to 4500 K) at 94 to 99 K/ps, with its pressure corrected to DFT's, to 45% of their starting temperature, and then to 300 K in a few ps. VASP, in r²SCAN+rVV10 without spin, then relaxed each glass's atoms and volume at 0 K. Springs kept the hot anions from pairing. So fast a quench leaves more disorder than a real glass has, and the composition may really crystallise or unmix.", "cell": "Number 6 of 6. One cell's values scatter about the glass's.", "atoms_in_the_cell": {"Hf": 20, "La": 8, "O": 62, "Si": 3, "Sr": 4}, "structure": {"method": "A learned potential's quench, last relaxed in r²SCAN+rVV10 by our DFT code.", "cubic_cell_side_angstrom": 10.966, "positions_angstrom": {"Hf": [[1.62, 1.51, 0.28], [4.11, 8.98, 5.62], [7.89, 10.87, 6.52], [7.59, 4.61, 10.7], [9.56, 6.89, 0.66], [2.93, 6.99, 8.18], [0.3, 0.91, 3.2], [4.58, 2.49, 0.76], [8.96, 9.94, 0.94], [5.47, 6.14, 6.34], [3.5, 10.84, 3.07], [2.67, 3.22, 3.92], [0.01, 3.41, 5.85], [1.33, 0.66, 6.26], [0.69, 8.47, 5.89], [9.87, 3.65, 2.2], [9.57, 6.46, 4.1], [10.67, 5.89, 8.67], [5.04, 1.5, 6.13], [2.64, 6.9, 3.83]], "La": [[10.42, 9.57, 8.96], [6.26, 4.72, 3.15], [7.64, 3.76, 6.9], [2.97, 3.38, 8.27], [1.84, 5.02, 0.81], [7.06, 1.04, 3.24], [2.06, 8.71, 0.46], [10.06, 2.3, 9.34]], "O": [[4.96, 6.18, 1.49], [8.92, 6.14, 9.77], [1.76, 0.04, 1.86], [4.74, 1.33, 2.47], [7.6, 6.38, 4.01], [9.64, 4.69, 5.02], [5.91, 10.78, 7.1], [8.2, 3.05, 2.98], [9.45, 10.89, 2.72], [9.19, 8.34, 2.72], [2.04, 7.07, 1.95], [3.18, 1.24, 7.02], [10.9, 7.49, 7.54], [4.79, 7.26, 4.66], [10.62, 8.87, 0.46], [10.36, 5.66, 2.3], [9.49, 3.88, 0.28], [8.72, 1.41, 7.49], [5.64, 9.73, 10.08], [4.83, 10.65, 4.65], [9.65, 8.23, 5.18], [0.93, 0.29, 9.89], [10.11, 4.26, 7.64], [7.0, 1.61, 5.43], [7.92, 5.83, 1.38], [6.26, 3.58, 0.94], [8.17, 10.16, 4.63], [3.18, 5.03, 3.36], [0.15, 9.92, 4.2], [1.67, 5.46, 8.48], [3.02, 8.95, 3.77], [6.07, 5.82, 10.04], [6.9, 10.1, 1.62], [2.15, 1.02, 4.25], [8.12, 8.29, 0.19], [7.81, 3.28, 9.24], [0.34, 6.42, 10.6], [4.7, 8.08, 7.39], [3.57, 6.82, 10.26], [0.74, 2.17, 7.46], [8.99, 0.2, 10.4], [2.08, 8.64, 9.06], [1.2, 3.21, 10.25], [4.38, 2.65, 4.62], [1.91, 3.81, 5.71], [2.52, 7.37, 6.1], [5.44, 2.63, 7.68], [7.14, 6.09, 7.28], [0.72, 6.94, 4.42], [8.31, 9.6, 7.95], [4.28, 9.86, 1.36], [4.15, 5.41, 7.62], [10.83, 1.89, 1.44], [0.03, 10.23, 6.88], [0.51, 3.15, 3.49], [3.95, 4.33, 10.74], [3.47, 1.53, 10.31], [2.42, 9.84, 6.28], [5.89, 1.0, 0.32], [2.72, 2.81, 1.74], [5.97, 4.52, 5.41], [10.69, 1.5, 5.15]], "Si": [[5.63, 10.38, 0.57], [4.71, 5.82, 10.9], [9.52, 9.44, 3.96]], "Sr": [[6.87, 0.99, 9.17], [3.67, 10.47, 8.7], [6.57, 7.82, 2.36], [6.93, 7.89, 8.97]]}}, "density": {"method": "The volume that VASP's r²SCAN+rVV10 gave after the learned potential's quench.", "known_error": "It was 4% from the measured density (root mean square) in 45 oxide glasses and dense films.", "g_per_cm3": 7.69}, "thermal_conductivity": {"method": "Calculated by the harmonic theory of Allen and Feldman, in r²SCAN+rVV10 without spin, by our plane-wave PAW DFT code. That relaxed the cell's atoms again at its volume, to 0.003 eV/Å, and found its force constants by perturbation theory, at 500 eV and Γ. They were interpolated to 4×4×4 wavevectors, with the long-ranged forces of the Born charges. A mode's diffusivity sums its couplings to the others by the heat flux, and we gave that sum's delta function a Gaussian's standard deviation of 1.1 meV, which is four spacings of the lower half of the modes. The modes have Bose–Einstein statistics, and the structure is frozen at every temperature. Anharmonicity, the long free paths of sound waves, any electrons' heat and a film's interfaces are left out.", "known_error": "It usually reads low, and it failed its check on films. For about 55 bulk oxide glasses at room temperature, it gave a median 0.8 of the measured value, and 0.65 to 1.1 for eight in ten. About a quarter of those were measured as diffusivities, which we multiplied by our own heat capacities. For 19 oxide and nitride films the median was 0.8 too, but that range was 0.5 to 1.6, and it predicted the changes between one laboratory's films no better than assuming none. In–Zn and In–Ga–Zn oxides read 0.45 to 0.75, and no oxide of Hf or Zr could be checked. Other temperatures are nearly unchecked, and the cold values can be much lower still, as Si₃N₄'s was at 100 K.", "at_300_k_w_per_m_k": 0.707, "along_x_y_and_z_at_300_k_w_per_m_k": [0.655, 0.766, 0.7], "by_temperature_w_per_m_k": {"100 K": 0.381, "150 K": 0.505, "200 K": 0.596, "250 K": 0.661, "300 K": 0.707, "400 K": 0.764, "500 K": 0.795, "600 K": 0.814}}, "dielectric_response": {"method": "Perturbation theory in r²SCAN+rVV10 by our DFT code, on a shifted 2×2×2 mesh, with the ions' part from the harmonic modes at Γ. One soft mode can dominate that part in a cell.", "known_error": "These weren't themselves checked against measurements. In 356 oxide cells both constants were a median 2% above those of a method in VASP, whose static constant erred by about 25% against measured oxides. That one was 1.6 to 1.8 times too high for five of nine films with much La or Zr, and only 0.4 to 0.6 of the four highest measured constants, those of Nb₂O₅, SrTa₂O₆, LaLuO₃ and a bismuth borate.", "electronic_dielectric_constant": 4.04, "static_dielectric_constant": 18.1, "mean_born_charges_e": {"Hf": 4.7, "La": 4.26, "O": -2.4, "Si": 3.4, "Sr": 2.6}}, "run_times": ["r²SCAN+rVV10 relaxation, perturbation theory with a field and Allen–Feldman sums in our DFT code (97 atoms): 685 s on 16 vCPUs (AMD EPYC)."]}